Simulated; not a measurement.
{"formula": "VRuPd", "space_group": "Cmc2_1", "property": "orbital make-up of the electronic states", "method": {"name": "r²SCAN, with Löwdin's projections of the states", "program": "our DFT code", "known_error": "In our tests on 61 crystals, our DFT code and VASP agreed within 0.05 eV on a centre and 1 point on a share nine times in ten, but another choice of orbitals often changes a share by 10 to 60% of itself, and typically moves a centre by 0.1 eV, or by 0.3 for an early metal's d and 0.7 for a metal's p."}, "notes": ["Our DFT code projects the states on free atoms' orbitals, made orthogonal by Löwdin's method, and our own script averages over energy, so counts and shares are approximate.", "A shell's centre is the mean energy of the middle 80% of its filled states, over all its element's atoms, and its marks are the means around their 10% and 90% points. Its count includes its share of the bonds, so a formally empty shell has one too.", "Energies are from the Fermi level, and states are counted down to −12 eV, or −17 for V 3d. A shell may have gaps between its marks, so its centre is a mean and needn't be a level. Weight in a distant band can pull a mark far out, and the centre too.", "Densities of states are of both spins, and are converged to about 5%, except beside narrow peaks and in dips. Those at the Fermi level are averaged over about 0.1 eV, so beside a steep edge they take in its tail.", "The rest of the states lies in shells that aren't named, such as most elements' outer s, or in no orbital, as between the atoms. Most metals' empty p shells aren't projected on, so their neighbours' counts and shares take in part of that weight."], "structure": {"cell": {"a": 2.931, "b": 12.881, "c": 4.415}, "sites": [["V", "4a", 0, 0.0856, 0], ["Ru", "4a", 0, 0.4311, 0.0025], ["Pd", "4a", 0, 0.2518, 0.6453]], "relaxed_in": "r²SCAN", "starting_structure": "a calculated one from the Alexandria database"}, "values": {"filled_shells": {"V 3d": {"electrons_per_atom": 3.7, "centre_eV": -2.51, "lower_mark_eV": -4.8, "upper_mark_eV": -0.5}, "Ru 4d": {"electrons_per_atom": 7.3, "centre_eV": -2.99, "lower_mark_eV": -5.0, "upper_mark_eV": -0.9}, "Pd 4d": {"electrons_per_atom": 9.2, "centre_eV": -3.48, "lower_mark_eV": -5.3, "upper_mark_eV": -1.3}}, "states_at_the_fermi_level_per_eV_per_atom": 0.66, "mean_states_per_eV_per_atom_in_ranges_from_the_fermi_level": {"−1.5 to 0 eV": 0.93, "−0.3 to 0 eV": 0.73, "0 to 0.3 eV": 0.77, "0 to 1.5 eV": 1.29}, "shares_at_the_fermi_level_percent": {"V 3d": 41, "Ru 4d": 26, "Pd 4d": 19, "the rest": 14}, "states_at_the_fermi_level_per_eV_per_atom_of_its_element": {"V 3d": 0.81, "Ru 4d": 0.52, "Pd 4d": 0.38}}, "ground_state": {"method": "r²SCAN", "program": "our DFT code", "energy_above_hull_meV_per_atom": 78, "magnetic_order": "none"}, "notes_on_the_results": {"notes": ["Within 1.5 eV of the Fermi level the density of states, per eV and atom and averaged over about 0.1 eV, is highest (1.94) at +1.20 eV. Within 1.5 eV of the Fermi level it is lowest (0.65) at −0.05 eV."]}, "run_times": {"this_property": ["Our DFT code, r²SCAN single point with density of states (6 atoms, 1,152 k-points, 7,935-point k-mesh for the density of states): 47 s on 16 vCPUs (AMD EPYC)."]}}